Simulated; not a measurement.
{"formula": "Sr2CoSi2O7", "space_group": "P-42_1m", "property": "infrared spectrum", "method": {"name": "r²SCAN+U (U = 2.3 eV on Co), from the harmonic vibrations at Γ and the Born charges, with those charges from Berry phases, and with the electronic permittivity in HSE06", "program": "dft", "known_error": "In our tests of r²SCAN on 200 measured infrared and Raman lines of 41 crystals, half of the frequencies were within 1.6% and nine in ten within 7%, soft ones worst, but no intensity was compared with a measurement; none of those tests was on a magnet."}, "notes": ["In our tests HSE06's electronic permittivity was 5% below the measured one in MnO, and 7 to 25% below PBEsol+U's in four oxides.", "By symmetry, the optical modes are 10A1 + 7B1, seen in Raman spectra alone; 10B2 + 18E, seen in both Raman and infrared spectra; and 6A2, seen in neither.", "Only a few kinds of bond are examined in naming a mode's motion, so it may also stretch others.", "The lines are at their harmonic, transverse frequencies. Stability away from Γ wasn't calculated. Intensities are areas, averaged over directions and for a mole of the formula as it's written. A relative one has the largest as 100, and is null where symmetry forbids the line. Brackets give the direction of the field that is absorbed. Only the main shares of the kinetic energy are given.", "The remaining notes are on the crystal's structure and ground state.", "In our tests on oxides, the gap in r²SCAN with a U missed measured ones by 0.5 eV on average, and was about as often too wide as too narrow.", "r²SCAN+U can choose the wrong magnetic order, or give one to a crystal that really has none."], "structure": {"cell": {"a": 8.036, "c": 5.165}, "sites": [["Sr", "4e", 0.1658, 0.6658, 0.4934], ["Co", "2a", 0, 0, 0], ["Si", "4e", 0.3618, 0.8618, 0.0548], ["O", "2c", 0, 0.5, 0.8381], ["O", "4e", 0.3602, 0.8602, 0.7449], ["O", "8f", 0.0795, 0.1917, 0.7991]], "relaxed_in": "r²SCAN+U (U = 2.3 eV on Co)", "starting_structure": "a calculated one from the Materials Project"}, "values": {"infrared_active_lines": 28, "strongest_line_cm-1": 895, "its_intensity_km_per_mol": 1623, "total_intensity_km_per_mol": 7063, "highest_polar_longitudinal_frequency_cm-1": 1070, "lines": [{"frequency_cm-1": 72, "symmetry": "B1", "relative_intensity": null, "raman_active": true, "kinetic_energy": "Sr 88%"}, {"frequency_cm-1": 83, "symmetry": "E (⊥ c)", "relative_intensity": 0, "raman_active": true, "kinetic_energy": "Sr 48%, O 33%"}, {"frequency_cm-1": 99, "symmetry": "A2", "relative_intensity": null, "raman_active": false, "kinetic_energy": "Sr 72%, O 26%"}, {"frequency_cm-1": 112, "symmetry": "A1", "relative_intensity": null, "raman_active": true, "kinetic_energy": "Sr 100%"}, {"frequency_cm-1": 120, "symmetry": "E (⊥ c)", "relative_intensity": 3, "raman_active": true, "kinetic_energy": "Sr 69%"}, {"frequency_cm-1": 128, "symmetry": "E (⊥ c)", "relative_intensity": 10, "raman_active": true, "kinetic_energy": "Sr 60%, O 20%"}, {"frequency_cm-1": 135, "symmetry": "B1", "relative_intensity": null, "raman_active": true, "kinetic_energy": "Co 63%, O 20%"}, {"frequency_cm-1": 141, "symmetry": "E (⊥ c)", "relative_intensity": 6, "raman_active": true, "kinetic_energy": "Co 32%, O 32%, Sr 22%"}, {"frequency_cm-1": 150, "symmetry": "B1", "relative_intensity": null, "raman_active": true, "kinetic_energy": "O 73%"}, {"frequency_cm-1": 152, "symmetry": "B2 (∥ c)", "relative_intensity": 7, "raman_active": true, "kinetic_energy": "Sr 57%, Co 28%"}, {"frequency_cm-1": 153, "symmetry": "A1", "relative_intensity": null, "raman_active": true, "kinetic_energy": "Sr 83%"}, {"frequency_cm-1": 169, "symmetry": "A2", "relative_intensity": null, "raman_active": false, "kinetic_energy": "O 56%, Sr 27%, Si 17%", "motion": "turns Si₂O₇ groups"}, {"frequency_cm-1": 176, "symmetry": "E (⊥ c)", "relative_intensity": 3, "raman_active": true, "kinetic_energy": "O 78%"}, {"frequency_cm-1": 180, "symmetry": "B2 (∥ c)", "relative_intensity": 0, "raman_active": true, "kinetic_energy": "Sr 54%, Co 33%"}, {"frequency_cm-1": 193, "symmetry": "E (⊥ c)", "relative_intensity": 1, "raman_active": true, "kinetic_energy": "O 69%"}, {"frequency_cm-1": 198, "symmetry": "A1", "relative_intensity": null, "raman_active": true, "kinetic_energy": "O 60%, Si 34%", "motion": "shifts Si₂O₇ groups"}, {"frequency_cm-1": 205, "symmetry": "E (⊥ c)", "relative_intensity": 16, "raman_active": true, "kinetic_energy": "Sr 48%, O 42%"}, {"frequency_cm-1": 233, "symmetry": "B2 (∥ c)", "relative_intensity": 20, "raman_active": true, "kinetic_energy": "Sr 37%, O 33%, Si 17%"}, {"frequency_cm-1": 241, "symmetry": "A1", "relative_intensity": null, "raman_active": true, "kinetic_energy": "O 82%", "motion": "bends Si₂O₇ groups"}, {"frequency_cm-1": 247, "symmetry": "A2", "relative_intensity": null, "raman_active": false, "kinetic_energy": "O 100%", "motion": "bends Si₂O₇ groups"}, {"frequency_cm-1": 260, "symmetry": "B2 (∥ c)", "relative_intensity": 0, "raman_active": true, "kinetic_energy": "O 86%", "motion": "bends Si₂O₇ groups"}, {"frequency_cm-1": 260, "symmetry": "B1", "relative_intensity": null, "raman_active": true, "kinetic_energy": "O 99%", "motion": "bends Si₂O₇ groups"}, {"frequency_cm-1": 268, "symmetry": "E (⊥ c)", "relative_intensity": 9, "raman_active": true, "kinetic_energy": "Co 52%, O 37%"}, {"frequency_cm-1": 302, "symmetry": "A1", "relative_intensity": null, "raman_active": true, "kinetic_energy": "O 94%", "motion": "bends Si₂O₇ groups"}, {"frequency_cm-1": 311, "symmetry": "E (⊥ c)", "relative_intensity": 2, "raman_active": true, "kinetic_energy": "O 82%", "motion": "bends Si₂O₇ groups"}, {"frequency_cm-1": 331, "symmetry": "E (⊥ c)", "relative_intensity": 5, "raman_active": true, "kinetic_energy": "O 81%", "motion": "bends Si₂O₇ groups"}, {"frequency_cm-1": 349, "symmetry": "B2 (∥ c)", "relative_intensity": 0, "raman_active": true, "kinetic_energy": "O 80%, Si 16%", "motion": "bends Si₂O₇ groups"}, {"frequency_cm-1": 428, "symmetry": "B1", "relative_intensity": null, "raman_active": true, "kinetic_energy": "O 85%", "motion": "bends Si₂O₇ groups"}, {"frequency_cm-1": 440, "symmetry": "E (⊥ c)", "relative_intensity": 59, "raman_active": true, "kinetic_energy": "O 84%", "motion": "bends Si₂O₇ groups"}, {"frequency_cm-1": 442, "symmetry": "A2", "relative_intensity": null, "raman_active": false, "kinetic_energy": "O 62%, Si 37%", "motion": "bends Si₂O₇ groups"}, {"frequency_cm-1": 451, "symmetry": "B1", "relative_intensity": null, "raman_active": true, "kinetic_energy": "O 60%, Si 28%", "motion": "bends Si₂O₇ groups"}, {"frequency_cm-1": 468, "symmetry": "A1", "relative_intensity": null, "raman_active": true, "kinetic_energy": "O 97%", "motion": "bends Si₂O₇ groups"}, {"frequency_cm-1": 468, "symmetry": "B2 (∥ c)", "relative_intensity": 2, "raman_active": true, "kinetic_energy": "O 95%", "motion": "bends Si₂O₇ groups"}, {"frequency_cm-1": 472, "symmetry": "E (⊥ c)", "relative_intensity": 14, "raman_active": true, "kinetic_energy": "O 64%, Si 31%", "motion": "bends Si₂O₇ groups"}, {"frequency_cm-1": 474, "symmetry": "A2", "relative_intensity": null, "raman_active": false, "kinetic_energy": "O 98%", "motion": "bends Si₂O₇ groups"}, {"frequency_cm-1": 529, "symmetry": "E (⊥ c)", "relative_intensity": 0, "raman_active": true, "kinetic_energy": "O 75%, Si 20%", "motion": "bends Si₂O₇ groups"}, {"frequency_cm-1": 572, "symmetry": "E (⊥ c)", "relative_intensity": 0, "raman_active": true, "kinetic_energy": "O 78%, Si 15%", "motion": "bends Si₂O₇ groups"}, {"frequency_cm-1": 593, "symmetry": "B2 (∥ c)", "relative_intensity": 21, "raman_active": true, "kinetic_energy": "O 79%, Si 18%", "motion": "bends Si₂O₇ groups"}, {"frequency_cm-1": 594, "symmetry": "A1", "relative_intensity": null, "raman_active": true, "kinetic_energy": "O 71%, Si 29%", "motion": "bends Si₂O₇ groups"}, {"frequency_cm-1": 647, "symmetry": "A1", "relative_intensity": null, "raman_active": true, "kinetic_energy": "Si 51%, O 49%", "motion": "stretches Si–O symmetrically"}, {"frequency_cm-1": 662, "symmetry": "B2 (∥ c)", "relative_intensity": 2, "raman_active": true, "kinetic_energy": "Si 53%, O 47%", "motion": "stretches Si–O symmetrically"}, {"frequency_cm-1": 827, "symmetry": "E (⊥ c)", "relative_intensity": 41, "raman_active": true, "kinetic_energy": "O 87%", "motion": "stretches Si–O"}, {"frequency_cm-1": 894, "symmetry": "B1", "relative_intensity": null, "raman_active": true, "kinetic_energy": "O 59%, Si 41%", "motion": "stretches Si–O antisymmetrically"}, {"frequency_cm-1": 895, "symmetry": "E (⊥ c)", "relative_intensity": 100, "raman_active": true, "kinetic_energy": "O 56%, Si 44%", "motion": "stretches Si–O antisymmetrically"}, {"frequency_cm-1": 896, "symmetry": "B2 (∥ c)", "relative_intensity": 5, "raman_active": true, "kinetic_energy": "O 76%, Si 23%", "motion": "stretches Si–O symmetrically"}, {"frequency_cm-1": 899, "symmetry": "A1", "relative_intensity": null, "raman_active": true, "kinetic_energy": "O 79%, Si 21%", "motion": "stretches Si–O symmetrically"}, {"frequency_cm-1": 969, "symmetry": "E (⊥ c)", "relative_intensity": 21, "raman_active": true, "kinetic_energy": "O 67%, Si 33%", "motion": "stretches Si–O antisymmetrically"}, {"frequency_cm-1": 975, "symmetry": "A2", "relative_intensity": null, "raman_active": false, "kinetic_energy": "O 59%, Si 41%", "motion": "stretches Si–O antisymmetrically"}, {"frequency_cm-1": 996, "symmetry": "B2 (∥ c)", "relative_intensity": 75, "raman_active": true, "kinetic_energy": "O 52%, Si 48%", "motion": "stretches Si–O antisymmetrically"}, {"frequency_cm-1": 999, "symmetry": "A1", "relative_intensity": null, "raman_active": true, "kinetic_energy": "O 55%, Si 45%", "motion": "stretches Si–O antisymmetrically"}, {"frequency_cm-1": 1010, "symmetry": "E (⊥ c)", "relative_intensity": 13, "raman_active": true, "kinetic_energy": "O 74%, Si 25%", "motion": "stretches Si–O antisymmetrically"}]}, "ground_state": {"method": "r²SCAN+U", "program": "dft", "energy_above_hull_meV_per_atom": 0, "magnetic_order": "antiferromagnetic"}, "notes_on_the_results": {"notes": ["The Born charges, as means over directions and each element's atoms, are 2.47 for Sr, 2.08 for Co, 2.95 for Si and −1.85 for O. A line's dipole needn't follow from the mean Born charges, since their principal values run from 1.46 to 2.39 for Co and from −2.98 to −1.38 for O."]}, "run_times": {"this_property": ["r²SCAN+U finite-difference Γ-point phonons with their ground state (24 atoms, 24 k-points, spin-polarised): 17 min on 4 vCPUs (Intel Xeon 6975P-C).", "r²SCAN+U single point with Berry-phase polarisation, 24 runs (24 atoms, 45 k-points, spin-polarised): 30 s to 3.6 min each on 4 vCPUs, summing to 28 min.", "HSE06 single point (24 atoms, 8 k-points, spin-polarised): 1.9 min on 16 vCPUs (AMD EPYC).", "HSE06 DFPT permittivity and Born charges with their ground state (24 atoms, 8 k-points, further k-points of its own for the field's response, spin-polarised): 6.2 min on 16 vCPUs (Intel Xeon Platinum 8488C).", "Together these used 5.2 vCPU-hours."]}}